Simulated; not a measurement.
{"formula": "BaTiO3", "space_group": "P4mm", "property": "a dopant's or impurity's charge states, levels and formation energy", "of": {"defect": "Nb on Ti's site"}, "series": ["Guests on Ti's site in BaTiO3 (P4mm)", "Nb on Ti's site in different crystals"], "results": {"r²SCAN": {"method": {"name": "r²SCAN supercell at one k-point, searched from several starting structures in PBEsol, corrected for its size, and set against HSE06's band edges, with the energies of the states that are stable or nearly so from a larger supercell of 130 atoms", "program": "VASP 6.6.1 for the supercells and the alignment of the band edges, and our DFT code for the host's permittivities, gap in HSE06 and competing phases, with our own scripts for the search, the relaxations and the size correction", "known_error": "As it's run here, against 33 measured levels of 4d and 5d metals on a site (21 in Si or Ge), this method was 0.18 eV off on average, or 14% of the gap (35% at worst), and mostly too high, where guessing mid-gap is 26% off. Any that it didn't find in the gap (5) count as at its edge. That passed our mark. As it's run here, 16 levels of single donors were 0.12 eV from measured ones on average, or 39% of their mean depth. It gave no value for 4 more, which may be the harder ones. The tests of the method as it's run here weren't blind: the calculation, and our rules for which values count, were refined after results on those cases had been seen, though nothing was fitted to them. With earlier builds and no larger supercell, a blind test missed our pass mark on 20 donors, whose depths were 0.15 eV from measured ones on average (75% of the mean depth). Formation energies were checked only for 8 interstitial 3d metals in Si, and were 0.43 eV (16%) from measured ones on average, and mostly too low.", "formation_energies": "They are VASP's, all raised by 0.08 eV, which is our DFT code's difference from it on single points at a charge of +1, each with its own elements. That is because VASP's PAW files here are lighter."}, "values": {"host_band_gap_in_HSE06_eV": 3.31, "stable_charges": [1, 0], "further_charges_may_be_stable": true, "transition_levels": [{"charges": "+1/0", "rests_on": "a hydrogen-like model with r²SCAN's band mass", "above_valence_band_eV": 3.31, "below_conduction_band_eV": 0.0, "kind": "shallow donor"}], "formation_energy_with_fermi_level_at_valence_band_top_eV": {"+1": -3.06, "0": 0.25}, "formation_energy_with_fermi_level_in_mid_gap_eV": -1.4, "growth_for_these_energies": {"favours_the_defect": "most", "chemical_potentials_from_elements_at_0_K_eV": {"Nb": 0.0, "Ti": -1.22}, "in_equilibrium_with": ["solid Ba₃Ti₂NbO₉ from Alexandria"]}}, "bader_charges": {"method": "Bader's partition of r²SCAN's density in our DFT code, on VASP's structures and spins, in units of e. They are usually much smaller than formal charges.", "by_the_cell's_charge": {"+1": {"guest": 2.82, "atom_that_it_replaces": 2.3, "nearest_neighbours": [{"element": "O", "count": 6, "mean_charge": -1.29, "in_the_perfect_crystal": -1.29}]}}}, "second_code": {"method": "Our DFT code repeated the stable states in r²SCAN as single points on VASP's structures and spins, with its own PAW files and its own energies of the elements. It then searched each for a lower electronic state, with the spin free and the atoms held. The structures, the band edges, any change in a larger supercell and any hydrogen-like estimate are taken from the first calculation, so those aren't checked.", "formation_energy_from_the_elements_in_mid_gap": {"VASP_eV": -0.27, "dft_eV": -0.19, "difference_as_percent": 30.4}, "search_by_charge": {"+1": "It found no state more than 0.05 eV lower."}}}, "HSE06": {"method": {"name": "HSE06 supercell at one k-point, with the atoms relaxed from where r²SCAN left them after a search in PBEsol, and corrected for its size, with r²SCAN's changes of energy in a larger supercell of 130 atoms", "program": "Our DFT code, after the semilocal runs in VASP 6.6.1, with our own scripts for the search, the relaxations and the size correction", "known_error": "As it's run here, against 33 measured levels of 4d and 5d metals on a site (21 in Si or Ge), this method was 0.12 eV off on average, or 10% of the gap (32% at worst), and mostly too high, where guessing mid-gap is 26% off. Any that it didn't find in the gap (6) count as at its edge. That passed our mark. As it's run here, 19 levels of single donors were 0.10 eV from measured ones on average, or 32% of their mean depth. It gave no value for 1 more, which may be the harder ones. The tests of the method as it's run here weren't blind: the calculation, and our rules for which values count, were refined after results on those cases had been seen, though nothing was fitted to them. With an earlier build of VASP, no larger supercell and the atoms held, a blind test missed our pass mark on 20 donors, whose depths were 0.13 eV from measured ones on average (59% of the mean depth)."}, "values": {"host_band_gap_eV": 3.35, "stable_charges": [1, 0], "further_charges_may_be_stable": true, "transition_levels": [{"charges": "+1/0", "rests_on": "a hydrogen-like model with r²SCAN's band mass", "above_valence_band_eV": 3.35, "below_conduction_band_eV": 0.0, "kind": "shallow donor"}]}}, "DD-RSH-CAM": {"method": {"name": "DD-RSH-CAM supercell at one k-point, with the atoms relaxed from where r²SCAN left them after a search in PBEsol, and corrected for its size, with r²SCAN's changes of energy in a larger supercell of 130 atoms", "program": "Our DFT code, after the semilocal runs in VASP 6.6.1, with our own scripts for the search, the relaxations and the size correction", "known_error": "As it's run here, against 31 measured levels of 4d and 5d metals on a site (21 in Si or Ge), this method was 0.17 eV off on average, or 13% of the gap (32% at worst), and mostly too high, where guessing mid-gap is 25% off. Any that it didn't find in the gap (6) count as at its edge. That passed our mark. It gave no value for 2 more. As it's run here, 20 levels of single donors were 0.15 eV from measured ones on average, or 50% of their mean depth, and mostly too deep. The tests of the method as it's run here weren't blind: the calculation, and our rules for which values count, were refined after results on those cases had been seen, though nothing was fitted to them. With an earlier build of VASP, no larger supercell and the atoms held, a blind test missed our pass mark on 17 donors, whose depths were 0.19 eV from measured ones on average (79% of the mean depth)."}, "values": {"host_band_gap_eV": 4.31, "stable_charges": [1, 0], "further_charges_may_be_stable": true, "transition_levels": [{"charges": "+1/0", "above_valence_band_eV": 3.64, "below_conduction_band_eV": 0.67}], "capture_of_a_carrier": {"charge_before": 0, "captures": "hole", "zero_phonon_line_eV": 3.64, "relaxation_energy_eV": 1.08, "mean_phonon_energy_meV": 87, "huang_rhys_factor": 12.5, "classical_barrier_to_nonradiative_capture_eV": 1.52, "emission_peak_if_radiative_eV": 2.56, "emission_width_at_300_K_eV": 0.75}}}}, "agreement": "The functionals r²SCAN, HSE06 and DD-RSH-CAM agree that this defect can turn positive (a donor level), and that it is stable at a charge of +1 and 0. A level counts here however deep it is, and needn't dope the crystal. Further charges may be stable in each. The one level that can be compared is (+1/0): r²SCAN, HSE06 and DD-RSH-CAM put it 100%, 100% and 84% of the way up their gaps, and differ by 16% of the gap. In r²SCAN and HSE06 it is taken as shallow, with a hydrogen-like model's depth. These results aren't independent: the hybrids start from r²SCAN's structures and spins, or from each other's, and try no other charge, and r²SCAN takes HSE06's band edges.", "formation_energy_from_the_elements_in_mid_gap": {"about": "The guest comes from its element at 0 K, and any atom that it replaces returns to its own, so no compound limits their chemical potentials. The Fermi level is in the middle of HSE06's gap, and each method has its own lowest charge there. The elements have r²SCAN's structures and magnetic orders in each method, but for weak moments and moves worth under 0.05 eV, and any change that r²SCAN found in a larger supercell is added in each. Unless it's noted otherwise, the r²SCAN and rev-vdW-DF2 values are VASP's, shifted by our DFT code's difference from it on single points in r²SCAN. The HSE06 value comes from the same code and supercells as its levels, with no dispersion forces. The rev-vdW-DF2 value comes from single points in VASP on r²SCAN's structures and spins, at each charge within 0.5 eV of the lowest in r²SCAN. HSE06's and rev-vdW-DF2's formation energies haven't been checked against measurements. HSE06's value rests on elemental Nb and Ti, and a hybrid is poorly suited to a metal with partly filled d bands.", "r²SCAN": {"program": "VASP, shifted towards our DFT code", "charge": 1, "energy_eV": -0.19}, "HSE06": {"program": "our DFT code", "charge": 1, "energy_eV": -0.15, "by_charge_with_fermi_level_at_valence_band_top_eV": {"+1": -1.82}}, "rev-vdW-DF2": {"program": "VASP, shifted towards our DFT code", "charge": 1, "energy_eV": -0.09}, "agreement": {"on_the_sign": "too near zero to tell", "spread_eV": 0.1, "spread_as_percent_of_the_mean_size": 70}}, "explaining_quantities": {"about": "These are for the first supercell, and the charges that came out stable, except those whose energy is only an estimate. Each functional relaxes from the last one's structure, and stops once it's predicted to gain under 8 meV more (16 in r²SCAN, after its first step), so distances may be a few hundredths of an Å off its own minimum, or still the last one's. One k-point can split bonds that should be equal, by as much as 6% for a soft centre in a narrow gap, and so a splitting of that size doesn't show a real distortion. A guest's move off its site may be false too. Orbitals are Kohn–Sham ones at the supercell's one k-point, which misses the band edges, and count from that functional's own valence-band top with no correction for the cell's charge, so they aren't transition levels. The nearest atoms needn't all be bonded.", "host_band_edges_on_r²SCAN's_structure_with_the_mean_potentials_aligned": {"r²SCAN": {"valence_band_top_eV": 0.0, "conduction_band_bottom_eV": 2.18}, "HSE06": {"valence_band_top_eV": -0.72, "conduction_band_bottom_eV": 2.58}}, "r²SCAN": {"moments_and_shares": "within VASP's atomic spheres", "nearest_atoms_of_the_replaced_atom_Å": {"O": [1.85, 1.99, 1.99, 1.99, 2.0, 2.27]}, "by_charge": {"+1": {"no_atom_moved_in_this_functional": true, "nearest_atoms_Å": {"O": [1.92, 1.98, 1.98, 1.99, 1.99, 2.17]}, "guest_off_its_site_Å": 0.06, "largest_move_of_a_host_atom_Å": 0.05, "the_cell's_moment_μB": 0, "highest_filled_orbital": {"eV": -0.25, "percent_on_the_guest": 0}, "lowest_empty_orbital": {"eV": 2.5, "percent_on_the_guest": 4}}}}, "HSE06": {"moments_and_shares": "Hirshfeld's and Voronoi's, in our DFT code", "nearest_atoms_of_the_replaced_atom_Å": {"O": [1.8, 1.98, 1.99, 2.0, 2.0]}, "by_charge": {"+1": {"nearest_atoms_Å": {"O": [1.87, 1.97, 1.98, 1.99, 1.99, 2.2]}, "guest_off_its_site_Å": 0.07, "largest_move_of_a_host_atom_Å": 0.05, "the_cell's_moment_μB": 0, "highest_filled_orbital": {"eV": -0.23, "percent_on_the_guest": 0}, "lowest_empty_orbital": {"eV": 3.73, "percent_on_the_guest": 4}}}}, "DD-RSH-CAM": {"moments_and_shares": "Hirshfeld's and Voronoi's, in our DFT code", "nearest_atoms_of_the_replaced_atom_Å": {"O": [1.78, 1.98, 1.99, 2.0, 2.01]}, "by_charge": {"+1": {"nearest_atoms_Å": {"O": [1.86, 1.96, 1.97, 1.99, 1.99, 2.22]}, "guest_off_its_site_Å": 0.07, "largest_move_of_a_host_atom_Å": 0.06, "the_cell's_moment_μB": 0, "highest_filled_orbital": {"eV": -0.24, "percent_on_the_guest": 0}, "lowest_empty_orbital": {"eV": 4.69, "percent_on_the_guest": 6}}, "0": {"nearest_atoms_Å": {"O": [1.87, 1.92, 1.97, 1.99, 1.99, 2.22]}, "guest_off_its_site_Å": 0.06, "largest_move_of_a_host_atom_Å": 0.12, "the_cell's_moment_μB": 1, "moment_on_the_guest_μB": 0.01, "highest_filled_orbital": {"eV": 1.86, "percent_on_the_guest": 1}, "lowest_empty_orbital": {"eV": 4.85, "percent_on_the_guest": 6}}}}}, "structure": {"host": {"relaxed_in": "r²SCAN", "relaxed_by": "our DFT code", "cell": {"a": 3.972, "c": 4.113}, "sites": [["Ba", "1a", 0, 0, 0], ["Ti", "1b", 0.5, 0.5, 0.4818], ["O", "1b", 0.5, 0.5, 0.0394], ["O", "2c", 0.5, 0, 0.5223]], "starting_structure": "a measured one from the Crystallography Open Database"}, "defect_in_r²SCAN": {"supercell_vectors_Å": [[-3.972, -7.944, -4.113], [3.972, -7.944, 4.113], [-7.944, 3.972, 4.113]], "the_16_nearest_atoms_from_the_guest_by_charge_Å": {"+1": [["O", 0.01, 0.0, -1.92], ["O", -1.98, 0.0, 0.1], ["O", 0.01, -1.98, 0.11], ["O", 1.99, 0.01, 0.1], ["O", 0.01, 1.99, 0.11], ["O", 0.01, 0.01, 2.17], ["Ba", -1.99, -2.0, -2.06], ["Ba", 2.0, -2.0, -2.06], ["Ba", -2.0, 2.0, -2.06], ["Ba", 2.0, 2.0, -2.07], ["Ba", 2.01, -2.0, 2.09], ["Ba", -2.01, 2.01, 2.09], ["Ba", 2.01, 2.01, 2.09], ["Ba", -2.01, -2.0, 2.09], ["Ti", -0.01, 4.01, -0.06], ["Ti", 0.0, -4.01, -0.06]]}}}, "notes": {"on all the methods": ["By its imaginary polar vibration the perfect crystal would distort at 0 K, and these numbers are for the undistorted form.", "Charges from +1 to −1 were calculated, in a supercell of 60 atoms whose images lie 9.8 Å apart. There, at one mean-value k-point, away from Γ, VASP relaxed 15 defect structures with PBEsol, and then, with r²SCAN, the best at each charge that the defect held. A relaxation stops, often at its first step in the second functional, once it is predicted to gain under 4 meV more in the first or 8 meV in the second (16 after its first step), and that gain is counted. One that runs out of steps may have up to 50 meV left. The size correction (after Kumagai and Oba) uses a static permittivity taken as 21 to over 200 by axis. In our DFT code's perturbation theory with r²SCAN a polar vibration is imaginary, at 130i cm⁻¹, so the crystal has no static permittivity of its own, and that vibration is taken as real and very soft. Of the structures in PBEsol, 4 began from random distortions, at a charge of +1. Where PBEsol left other forms near the best there, the lowest few were relaxed in r²SCAN too. That stage found no clearly lower state that is counted.", "Only the nearest neighbours are listed, so longer bonds may be left out.", "Every value leaves out spin–orbit coupling, which in r²SCAN hardly changes the host's gap.", "The host was relaxed with its symmetry kept. On a coarser k-mesh that both codes took, VASP's gap with the supercell's PAW files differs from our DFT code's in HSE06 by −0.095 eV (−2.9%), and in DD-RSH-CAM by −0.104 eV (−2.4%). The conduction-band bottom is set by our DFT code's gap, so depths below it from VASP's cells would change by as much against VASP's own.", "DD-RSH-CAM's share of exact exchange comes from the electronic permittivity in r²SCAN, and wasn't made self-consistent. Fitted to the screening in the random-phase approximation on r²SCAN's bands, its inverse range is 1.45 Å⁻¹.", "The search can still miss a lower structure. In 91 settled defects of a random sample, twelve further random starting structures at each charge that they held lowered the least energy at some Fermi level by over 0.1 eV in 11, in r²SCAN's first supercell. The median of those falls was 0.4 eV (17% of the gap), and the largest 1.9 eV. Counting unstable charges too, 27 of 424 states fell by over 0.1 eV. This record's values include no such further random structures.", "To scale any error here, 0.1 eV is 3% of this crystal's gap in HSE06. The tests and other runs of ours that the methods' notes cite mostly used earlier builds of the programs."], "on r²SCAN": ["Aligned by the mean electrostatic potential, HSE06's valence-band top lies 0.73 eV below r²SCAN's, and its conduction-band bottom 0.40 eV above r²SCAN's, whose gap is 2.18 eV with the supercell's settings. Unless it is said below, a deep level stays put while those edges move, so its depth changes by that edge's shift.", "With r²SCAN, VASP also relaxed the states that are stable or nearly so in a larger supercell, of 130 atoms whose images lie 12.6 Å apart, and corrected them likewise. That changed their energies by +0.01 eV at +1. The results include those changes, while the structures are the first cell's. Any other charge takes the change of the nearest one that was repeated. Counting from the valence-band top, the first cell alone gave (+1/0) shallow, under 0.01 eV from the conduction-band bottom by a hydrogen-like model.", "The level (+1/0) is shallow: no deeper state of its electron was found by a search that began in PBEsol, and a hydrogen-like model with a calculated band mass of 0.67 free-electron masses binds it by under 0.01 eV.", "At a charge of +1, it has 6 O at 1.92 to 2.17 Å, where Ti had 6 O at 1.82 to 2.29 Å.", "Where Nb has a partly filled d or f shell, its levels are less sure, since r²SCAN misplaces such a shell. At a charge of −1 the extra electrons spread widely from each of the search's usual starting structures that settled in PBEsol, whose conduction band lies too low. So four distorted starting structures were relaxed again at a k-point where that band lies 0.15 eV higher. None gave a settled structure with those electrons localised in the gap. A DX centre isn't ruled out.", "O₂ is taken as no richer than at 1000 K and 1 bar, and all else is at 0 K. With the Fermi level less than 3.06 eV above the valence-band top its energy is below zero, so it would form until it had pushed the Fermi level back.", "In such a compound of Ti, HSE06's gap may be too wide as well as too narrow, and the levels' depths err with it. The edges' error also passes into the formation energies of charged states, and of those with a shallow or localised carrier.", "The chemical potentials rest on energies at 0 K in r²SCAN, by our DFT code, of the elements, the host and any competing phases, each relaxed within its symmetry and searched for lower magnetic states in small cells. Those phases were picked from lists of known and predicted crystals by earlier calculations and learned potentials' estimates, so one may have been missed. Unmeasured cells that seem to be only the host with a little of the guest weren't counted.", "The formation energy depends only on the difference between the two chemical potentials, and other pairs may give the same.", "The potentials depend on a compound of which our lists have no measured structure. If it isn't really so stable, the defect would usually cost less."], "on HSE06": ["Our DFT code then relaxed the perfect cell and two of the defect's structures in HSE06, on the same lattice. The perfect cell's atoms moved by up to 0.03 Å, which gained 0.16 eV, and the defect's structures were given the same moves beforehand. The valence-band top and the gap of 3.35 eV are HSE06's by our DFT code for the crystal's own cell, whose atoms were relaxed likewise, but on a k-mesh and with its symmetry kept. That widened the gap by 0.04 eV.", "At each structure's end our DFT code searched for a lower electronic state, with the net spin free. The atoms were held in that search, so it can miss a state that is lower only once they have moved. For the states that count it found none more than 0.03 eV lower.", "With r²SCAN, VASP also relaxed the states that are stable or nearly so in a larger supercell, of 130 atoms whose images lie 12.6 Å apart, and corrected them likewise. That changed their energies by +0.01 eV at +1. HSE06 wasn't run in that cell, and its energies at those charges are given the same changes. Any other charge takes the change of the nearest one that was repeated.", "As the Fermi level rises through the gap, the defect's charge goes from +1 to 0. (+1/0) is shallow: no deeper state of its electron was found, and a hydrogen-like model with a calculated band mass of 0.67 free-electron masses binds it by under 0.01 eV. No negative state was found to be stable in the gap.", "Counting from the valence-band top, the study from r²SCAN's energies, in HSE06's gap of 3.31 eV on r²SCAN's structure, has (+1/0) shallow, under 0.01 eV from the conduction-band bottom by a hydrogen-like model.", "At a charge of +1, it has 6 O at 1.87 to 2.20 Å, where Ti had 6 O at 1.77 to 2.34 Å.", "In HSE06 some of the charge is in a band at a charge of 0, so that state is left out.", "The defect's own relaxation in HSE06 gained 0.01 eV at +1.", "Where Nb has a partly filled d or f shell, its levels are less sure, since its starting structures and spins come from semilocal functionals, and a hybrid too can misplace such a shell. At a charge of −1 the extra electrons spread widely from each of the search's usual starting structures that settled in PBEsol, whose conduction band lies too low. So four distorted starting structures were relaxed again at a k-point where that band lies 0.15 eV higher. None gave a settled structure with those electrons localised in the gap. A DX centre isn't ruled out.", "These further numbers aren't settled. A state at a charge of 0 isn't counted, since some of the charge is in a band. If it is counted, then by HSE06's own states, at +1 and 0, (+1/0) lies 0.18 eV inside the conduction band. The energy of so spread an electron depends on the cell. At its one k-point, the perfect crystal's lowest empty level lies 0.38 eV above the conduction-band bottom, and the electron gains up to 0.17 eV by exchange with itself.", "A shallow level's depth isn't the hybrid's own, since the model takes the mass and permittivity that the study in r²SCAN used. In such a compound of Ti, HSE06's gap may be too wide as well as too narrow, and the levels' depths err with it."], "on DD-RSH-CAM": ["Our DFT code then relaxed the perfect cell and two of the defect's structures in DD-RSH-CAM, on the same lattice. The perfect cell's atoms moved by up to 0.04 Å, which gained 0.24 eV, and the defect's structures were given the same moves beforehand. The valence-band top and the gap of 4.31 eV are DD-RSH-CAM's by our DFT code for the crystal's own cell, whose atoms were relaxed likewise, but on a k-mesh and with its symmetry kept. That widened the gap by 0.05 eV. DD-RSH-CAM's share of exact exchange falls from 100% at short range to 18% at long range, which is the inverse of the crystal's electronic permittivity, and is half way between at 0.3 Å. Where a band edge is made of d levels whose shell isn't full, DD-RSH-CAM's gap can be far too wide: by 1 to 3 eV in the monoxides from MnO to NiO (Liu et al., 2020, J. Phys.: Condens. Matter 32, 015502). In our tests it is 0.7 eV too wide in TiO₂, whose shell is empty, and in LiCoO₂, whose cobalt has no moment, it is 6.5 eV where HSE06 gives 4.2.", "At each structure's end our DFT code searched for a lower electronic state, with the net spin free. The atoms were held in that search, so it can miss a state that is lower only once they have moved. For the states that count it found none more than 0.03 eV lower.", "With r²SCAN, VASP also relaxed the states that are stable or nearly so in a larger supercell, of 130 atoms whose images lie 12.6 Å apart, and corrected them likewise. That changed their energies by +0.01 eV at +1. DD-RSH-CAM wasn't run in that cell, and its energies at those charges are given the same changes. Any other charge takes the change of the nearest one that was repeated.", "As the Fermi level rises through the gap, the defect's charge goes from +1 to 0. (+1/0) lies 3.64 eV above the valence-band top and 0.67 eV below the conduction-band bottom. No negative state was found to be stable in the gap.", "Counting from the valence-band top, the study from r²SCAN's energies, in HSE06's gap of 3.3 eV, has (+1/0) shallow, under 0.01 eV from the conduction-band bottom by a hydrogen-like model.", "At a charge of +1, it has 6 O at 1.86 to 2.22 Å, where Ti had 6 O at 1.76 to 2.35 Å. At a charge of 0, with one unpaired electron and 81% of the atoms' spin on one Ti, it has 6 O at 1.87 to 2.22 Å, where Ti had 6 O at 1.76 to 2.35 Å.", "The defect's own relaxation in DD-RSH-CAM gained 0.02 eV at +1 and 0.60 eV at 0.", "At a charge of 0 the defect can capture a hole from the valence-band top, which frees 3.64 eV. The atoms then move, by 1.7 amu^½ Å in mass-weighted distance, and give 1.08 eV to phonons, so the emission peaks at 2.56 eV. Of that relaxation, 0.30 eV is the correction for the cell's size, mostly for the ions' polarisation beyond it. The motion and its forces are only those within the cell. By the forces that set off that motion, the phonons' mean energy is 87 meV, and so the Huang–Rhys factor is 12. That makes the band 0.72 eV wide at half its height in the cold, and 0.75 eV at 300 K. The two states' parabolas cross 1.5 eV up, which is the classical barrier to capture without light. Any error in DD-RSH-CAM's gap passes into these energies. Stiff modes rule the phonons' mean energy, so the Huang–Rhys factor is a lower bound. This isn't the light of a transition within Nb's own d or f shells, which wasn't calculated. This hybrid's light, as it's calculated here, wasn't checked against measurement.", "Where Nb has a partly filled d or f shell, its levels are less sure, since its starting structures and spins come from semilocal functionals, and a hybrid too can misplace such a shell. At a charge of −1 the extra electrons spread widely from each of the search's usual starting structures that settled in PBEsol, whose conduction band lies too low. So four distorted starting structures were relaxed again at a k-point where that band lies 0.15 eV higher. None gave a settled structure with those electrons localised in the gap. A DX centre isn't ruled out."]}, "run_times": ["HSE06 single point, with a search for lower states, in our DFT code (60 atoms): 219 s on 8 vCPUs (AMD EPYC).", "HSE06 relaxation, with a search for lower states, in our DFT code, 3 runs (60 atoms): 163 to 773 s each on 8 vCPUs (AMD EPYC).", "HSE06 band edges of the host in our DFT code (5 atoms): 8 s on 16 vCPUs (AMD EPYC).", "HSE06 relaxation of the host's own cell in our DFT code (5 atoms): 14 s on 8 vCPUs (AMD EPYC).", "HSE06 band edges of the host in our DFT code (5 atoms): 40 s on 8 vCPUs (Intel Xeon).", "DD-RSH-CAM single point, with a search for lower states, in our DFT code, 2 runs (60 atoms): 120 to 339 s each on 8 vCPUs (AMD EPYC).", "DD-RSH-CAM relaxation, with a search for lower states, in our DFT code, 4 runs (60 atoms): 299 to 8,781 s each on 8 vCPUs (AMD EPYC, Intel Xeon).", "DD-RSH-CAM band edges of the host in our DFT code (5 atoms): 9 s on 16 vCPUs (AMD EPYC).", "DD-RSH-CAM relaxation of the host's own cell in our DFT code (5 atoms): 21 s on 8 vCPUs (AMD EPYC).", "DD-RSH-CAM band edges of the host in our DFT code (5 atoms): 21 s on 8 vCPUs (AMD EPYC).", "HSE06 single point of a reference in our DFT code, 2 runs (1 to 2 atoms): 20 to 37 s each on 8 vCPUs (AMD EPYC).", "r²SCAN single point, with a search for lower states, in our DFT code, 2 runs (60 atoms): 29 to 41 s each on 8 vCPUs (AMD EPYC).", "r²SCAN single point of a reference in our DFT code, 2 runs (1 to 2 atoms): 5 to 6 s each on 8 vCPUs (AMD EPYC)."]}